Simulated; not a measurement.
{"series": "Sharp joins with HfAl(001)", "what_changes": "the other conductor, and with it the match of the lattices", "about": "These values are gathered from the members' own records, and the series may have further members that aren't given here. A pair of members is compared in the methods that have both. The methods disagree on it if two put it in opposite orders, each by more than any stated margin, and it's otherwise too close to tell if one is within that margin. Signs are counted likewise. A percentage is null where the mean size is within the margin. Agreement between methods doesn't show that they're right.", "quantities": [{"quantity": "the specific resistance at 300 K, in fΩ m²", "methods_and_checks": ["Landauer transmission at zero bias between perfect leads, by plane-wave DFT, with every method on one structure. The value is 1/G − (1/G₁ + 1/G₂)/2, where G₁ and G₂ are the ballistic conductances of the two leads alone. This method missed its lab check. On sharp joins of 27 pairs of elemental metals, the main method differed from the resistances measured in cold, mostly sputtered multilayers by a factor of 1.8 on average, with 16 too high, and several off by over threefold. A magnet counted by a quarter of the sum of its two spins' resistances. Without the 4 pairs that mix most in those samples the mean factor was 1.6. Where two pairs' measurements differ by over 75%, it ordered them rightly 83% of the time. Through a layer of h-BN it was many orders of magnitude under the one measurement, whose transferred sheet may not have been in clean contact. We found no usable measurement for a conducting liner, a residue or a compound's join."], "members": [{"member": "Cu(111)", "note": "19:6 cells of Cu:HfAl, with their closest rows 10° apart and strains of up to 1.7%.", "r²SCAN": 2.33, "PBEsol": 2.3, "LAK": 2.33, "PBEsol+SOC": 2.41}, {"member": "Mo(110)", "note": "12:5 cells of Mo:HfAl, with their closest rows 0° apart and strains of up to 2.6%. Other forms, in r²SCAN: 2.96 (0.02 J/m² higher).", "r²SCAN": 2.88, "PBEsol": 2.82, "LAK": 2.91, "PBEsol+SOC": 2.9}, {"member": "Ru(0001)", "note": "8:3 cells of Ru:HfAl, with their closest rows 0° apart and strains of up to 2.0%.", "r²SCAN": 2.66, "PBEsol": 2.66, "LAK": 2.68, "PBEsol+SOC": 2.73}], "agreement": {"margin": 0.02, "all methods": {"on_each_member's_sign": {"agree": 3, "disagree": 0}, "on_each_pair's_order": {"agree": 3, "disagree": 0}}, "PBEsol against r²SCAN": {"on_each_member's_sign": {"agree": 3, "disagree": 0}, "on_each_pair's_order": {"agree": 3, "disagree": 0}, "mean_difference": -0.03, "mean_absolute_difference_as_percent_of_the_mean_size": 1.1, "mean_absolute_difference_in_changes_between_members_as_percent_of_their_mean_size": 10.9}, "LAK against r²SCAN": {"on_each_member's_sign": {"agree": 3, "disagree": 0}, "on_each_pair's_order": {"agree": 3, "disagree": 0}, "mean_difference": 0.0167, "mean_absolute_difference_as_percent_of_the_mean_size": 0.6, "mean_absolute_difference_in_changes_between_members_as_percent_of_their_mean_size": 5.5}, "PBEsol+SOC against r²SCAN": {"on_each_member's_sign": {"agree": 3, "disagree": 0}, "on_each_pair's_order": {"agree": 3, "disagree": 0}, "mean_difference": 0.0567, "mean_absolute_difference_as_percent_of_the_mean_size": 2.2, "mean_absolute_difference_in_changes_between_members_as_percent_of_their_mean_size": 10.9}}}, {"quantity": "the work of adhesion (the least, where several interfaces were parted), in J/m²", "methods_and_checks": ["Plane-wave DFT, at 0 K, with the other methods as single points. Works of adhesion missed our lab check, on 12 similar pairs, nearly all with Cu. Clean cells at 0 K differed from the measurements, most of which were made hot, by 99% of their size on average (10 too high)."], "members": [{"member": "Cu(111)", "note": "19:6 cells of Cu:HfAl, with their closest rows 10° apart and strains of up to 1.7%.", "r²SCAN": 2.93, "PBEsol": 3.08, "RPBE": 2.32}, {"member": "Mo(110)", "note": "12:5 cells of Mo:HfAl, with their closest rows 0° apart and strains of up to 2.6%.", "r²SCAN": 3.86, "PBEsol": 4.05, "RPBE": 3.31}, {"member": "Ru(0001)", "note": "8:3 cells of Ru:HfAl, with their closest rows 0° apart and strains of up to 2.0%.", "r²SCAN": 4.27, "PBEsol": 4.43, "RPBE": 3.63}], "agreement": {"margin": 0.05, "all methods": {"on_each_member's_sign": {"agree": 3, "disagree": 0}, "on_each_pair's_order": {"agree": 3, "disagree": 0}}, "PBEsol against r²SCAN": {"on_each_member's_sign": {"agree": 3, "disagree": 0}, "on_each_pair's_order": {"agree": 3, "disagree": 0}, "mean_difference": 0.167, "mean_absolute_difference_as_percent_of_the_mean_size": 4.5, "mean_absolute_difference_in_changes_between_members_as_percent_of_their_mean_size": 3.0}, "RPBE against r²SCAN": {"on_each_member's_sign": {"agree": 3, "disagree": 0}, "on_each_pair's_order": {"agree": 3, "disagree": 0}, "mean_difference": -0.6, "mean_absolute_difference_as_percent_of_the_mean_size": 16.3, "mean_absolute_difference_in_changes_between_members_as_percent_of_their_mean_size": 6.7}}}]}